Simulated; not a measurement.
{"formula": "Sr2Pd6SnP", "space_group": "R-3m", "property": "relaxed structure and formation energy", "method": {"name": "r²SCAN", "program": "dft", "known_error": "On alloys and other crystals with few anions or none in our tests, it missed measured formation enthalpies by 0.05 eV per atom and volumes by 1.5% on average. Its competing phases and elements may have used any of our builds. Put on one zero, their energies agreed within 0.13 meV per atom in nine of ten, but about one magnetic run in fifty ended in another state."}, "notes": ["A learned potential took the relaxation's first steps, and DFT finished it. No distortion of lower symmetry was looked for, except any that an order of spins or orbitals brings, so the crystal may be unstable against one.", "The values with spin–orbit coupling rest on a further run, with no atom moved. All the others leave it out.", "The hull is built from a list of measured and predicted phases of these elements, in the same method. Most of those were relaxed by a learned potential and then loosely by DFT, which in a few left the potential's cell as it was.", "In our tests the cohesive energies of 22 transition metals missed by 0.4 eV per atom on average, and a compound carries its elements' errors in proportion.", "The states at the Fermi level are averaged over about 0.1 eV.", "Our list of phases has no other structure of this formula, so none was compared.", "r²SCAN puts grey tin, the reference for Sn, about 0.1 eV per atom too far below white tin, the metal (against the real difference in Mehl et al., arXiv:2010.07168). So a metal's formation energy can be about 0.1 eV too high for each Sn atom, as our fit to measured intermetallics also finds, with a wide scatter. That changes its energy above the hull only where elemental Sn is a competing phase."], "structure": {"cell": {"a": 6.394, "c": 18.202}, "sites": [["Sr", "6c", 0, 0, 0.2743], ["Pd", "18h", 0.1456, 0.8544, 0.1137], ["Sn", "3a", 0, 0, 0], ["P", "3b", 0, 0, 0.5]], "relaxed_in": "r²SCAN", "before_relaxation": {"source": "a calculated one from the Alexandria database", "space_group": "R-3m", "cell": {"a": 6.456, "c": 18.298}, "sites": [["Sr", "6c", 0, 0, 0.2734], ["Pd", "18h", 0.1459, 0.8541, 0.1135], ["Sn", "3a", 0, 0, 0], ["P", "3b", 0, 0, 0.5]]}}, "values": {"formation_energy_eV_per_atom": -0.717, "energy_above_hull_meV_per_atom": 50, "cohesive_energy_eV_per_atom": 4.2, "band_gap_eV": 0.0, "states_at_fermi_level_per_eV_per_atom": 0.46, "unenhanced_sommerfeld_coefficient_mJ_per_K2_per_mol_of_atoms": 1.07, "density_g_per_cm3": 7.45, "volume_Å3_per_atom": 21.48, "magnetic_order": "none", "formation_energy_with_spin_orbit_eV_per_atom": -0.713, "band_gap_with_spin_orbit_eV": 0.0, "states_at_fermi_level_with_spin_orbit_per_eV_per_atom": 0.44, "dimensions_of_bonding": 3, "is_polar": false, "nearest_neighbours_Å": {"Pd–P": 2.29, "Pd–Sn": 2.62, "Sr–Pd": 3.34}, "neighbours": {"Sr": "12 Pd (3 at 3.34, 6 at 3.36 and 3 at 3.77 Å), 3 Sn at 3.84 Å and 3 Sr at 4.27 Å", "Pd": "1 P at 2.29 Å, 1 Sn at 2.62 Å, 4 Pd (2 at 2.79 and 2 at 2.84 Å) and 4 Sr (1 at 3.34, 2 at 3.36 and 1 at 3.77 Å) [2 more Pd at 3.60 Å]", "Sn": "6 Pd at 2.62 Å and 6 Sr at 3.84 Å [distorted icosahedron]", "P": "6 Pd at 2.29 Å"}, "lowest_mixture_of_other_formulas": [{"formula": "SrPd3P", "space_group": "I4_1md", "share_of_atoms": 0.5, "formation_energy_eV_per_atom": -0.86, "structure_is_from": "OQMD"}, {"formula": "Sr2Pd9Sn3", "space_group": "Cmcm", "share_of_atoms": 0.28, "formation_energy_eV_per_atom": -0.64, "structure_is_by_analogy": true}, {"formula": "SrPd2Sn", "space_group": "Pnma", "share_of_atoms": 0.16, "formation_energy_eV_per_atom": -0.744, "structure_is_from": "Alexandria"}, {"formula": "SrPd2", "space_group": "Fd-3m", "share_of_atoms": 0.06, "formation_energy_eV_per_atom": -0.661, "structure_is_from": "the Materials Project"}], "energy_above_that_mixture_meV_per_atom": 50}, "notes_on_the_results": {"notes": ["The formation energy is relative to fcc Sr (ferromagnetic in r²SCAN, unlike the real metal; the moments lower that metal by about 8 meV per Sr atom), fcc Pd (ferromagnetic in r²SCAN, unlike the real metal; the moments lower that metal by about 10 meV per Pd atom), grey Sn and black P (measured enthalpies usually start from red P or else from white P, which lies higher).", "No lower state came from starting with parallel spins."]}, "run_times": {"relaxation_and_ground_state": ["The learned potential PET-MAD, first guess at the structure, which DFT may not use (10 atoms): 10 s on 4 vCPUs (Intel Xeon).", "r²SCAN single point, 5 runs (10 atoms): from 10 s (196 k-points, light settings) to 18 s (196 k-points, spin-polarised, light settings) on 4 vCPUs (AMD EPYC), summing to 70 s.", "r²SCAN relaxation (10 atoms, 200 k-points, 6 steps): 11 s on 16 vCPUs (AMD EPYC).", "r²SCAN single point with band energies (10 atoms, 6×6×6 k-mesh, bands at 162 k-points): 10 s on 16 vCPUs (AMD EPYC).", "r²SCAN single point with density of states (10 atoms, 108 k-points, 864-point k-mesh for the density of states): 9 s on 16 vCPUs (AMD EPYC).", "r²SCAN+SOC single point with density of states (10 atoms, 108 k-points, 864-point k-mesh for the density of states): 23 s on 16 vCPUs (AMD EPYC).", "Together these used 19 vCPU-minutes."]}}